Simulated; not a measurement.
{"formula": "SrMgF4", "space_group": "Cmc2_1", "property": "point defect", "of": {"defect": "V on Mg's site"}, "method": {"name": "r²SCAN supercell at one k-point, searched from several starting structures in PBEsol, corrected for its size, and set against HSE06's band edges", "program": "VASP 6.6.1, with our DFT code for the band edges and the permittivity, and pydefect 0.10.1 for the correction", "known_error": "Twenty-nine levels of Ti to Cu, nearly all in tetrahedral semiconductors, were 0.2 eV from measured ones on average, but both in gaps of over 3.5 eV were 0.8 too high; formation energies were 0.5 eV off for Schottky and Frenkel pairs, nearly all in halides, and a like calculation of neutral oxygen vacancies was 0.8 eV off."}, "notes": ["Charges from +3 to −1 were calculated, in a supercell of 72 atoms whose images lie 10.9 Å apart. There, at one mean-value k-point, away from Γ, VASP relaxed 28 defect structures with PBEsol, and then, with r²SCAN, the best at each charge that the defect held. A relaxation stops, often at its first step in the second functional, once it is predicted to gain under 4 meV more in the first or 8 meV in the second, and that gain is counted. One that runs out of steps may have up to 50 meV left. The size correction (after Kumagai and Oba) uses a static permittivity of 6.8 to 16.4 by axis.", "Only the nearest neighbours are listed, so longer bonds may be left out.", "The remaining notes are on the crystal's structure and ground state.", "The gap of a halide in r²SCAN is typically 25 to 35% too narrow, by our tests."], "caution": "Some of these results are doubtful; see the notes after them.", "values": {"stable_charges": null, "transition_levels": null}, "structure": {"cell": {"a": 3.942, "b": 14.403, "c": 5.61}, "sites": [["Sr", "4a", 0, 0.1578, 0], ["Mg", "4a", 0, 0.4156, 0.0532], ["F", "4a", 0, 0.0844, 0.5743], ["F", "4a", 0, 0.2984, 0.2457], ["F", "4a", 0, 0.3384, 0.7684], ["F", "4a", 0, 0.4659, 0.3888]], "relaxed_in": "r²SCAN", "starting_structure": "a measured one from the Crystallography Open Database"}, "ground_state": {"method": "r²SCAN", "program": "our DFT code", "energy_above_hull_meV_per_atom": 18, "magnetic_order": "none"}, "notes_on_the_results": {"notes": ["The band edges are HSE06's, by our DFT code, 9.1 eV apart. Aligned by the mean electrostatic potential, HSE06's valence-band top lies 1.08 eV below r²SCAN's, and its conduction-band bottom 0.30 eV above r²SCAN's, whose gap is 7.75 eV with the supercell's settings. Unless it is said below, a deep level stays put while those edges move, so its depth changes by that edge's shift.", "The defect's levels aren't settled, since at a charge of +2 a run didn't finish or didn't settle.", "The study goes on without counting those runs of the defect, so none of the numbers below is settled. As the Fermi level rises through the gap, the defect's charge goes from +3 to +2, then +1, then 0. (+3/+2) lies 1.45 eV above the valence-band top and 7.67 eV below the conduction-band bottom. (+2/+1) lies 3.32 eV above the valence-band top and 5.81 eV below the conduction-band bottom. (+1/0) lies 5.73 eV above the valence-band top and 3.39 eV below the conduction-band bottom.", "At a charge of +3, it has 6 F at 1.79 Å, where Mg had 6 F at 1.94 to 2.02 Å. At a charge of +2, with one unpaired electron and 94% of the atoms' spin on one V, it has 6 F at 1.82 to 1.89 Å, where Mg had 6 F at 1.94 to 2.02 Å. At a charge of +1, with two unpaired electrons and 97% of the atoms' spin on one V, it has 6 F at 1.89 to 1.99 Å, where Mg had 6 F at 1.94 to 2.02 Å. At a charge of 0, with three unpaired electrons and 97% of the atoms' spin on one V, it has 6 F at 2.05 to 2.10 Å, where Mg had 6 F at 1.94 to 2.02 Å.", "Formation energy, not settled: −0.93 eV with the Fermi level in mid-gap (−10.26 eV at the valence-band top and 0.24 eV at the conduction-band bottom), under the conditions of growth that favour the defect most, with chemical potentials, counted from the elements at 0 K, of 0.00 eV for V and −2.40 eV for Mg, in equilibrium with solid MgF₂ from the Materials Project and solid MgV₂F₆ (structure by analogy). Where the energy is below zero, the defect would form until it had moved the Fermi level. These energies put the crystal 18 meV per atom above its competing phases of other formulas, which is within the functional's error, so it is taken as level with them, which narrows the chemical potentials' range or fixes them.", "At a charge of 0 the defect can capture a hole from the valence-band top, which frees 5.73 eV. Its luminescence isn't settled, since its levels aren't, so these numbers are only for information. The atoms then move, by 3.9 amu^½ Å in mass-weighted distance, and give 1.87 eV to phonons, so the emission peaks at 3.86 eV. Of that relaxation, 0.75 eV is the correction for the cell's size, mostly for the ions' polarisation beyond it. The motion and its forces are only those within the cell. By the forces that set off that motion, the phonons' mean energy is 57 meV, and so the Huang–Rhys factor is 33. That makes the band 0.77 eV wide at half its height in the cold, and 0.86 eV at 300 K. The two states' parabolas cross 2.0 eV up, which is the classical barrier to capture without light. Any error in HSE06's gap passes into these energies.", "At a charge of +2 at least one starting structure didn't settle, or rearranged the whole cell, and is left out. Where V has a partly filled d or f shell, its levels are less sure, since r²SCAN misplaces such a shell.", "Another form of this crystal is 2 meV per atom lower, so this one may be unstable to a distortion that this supercell can't hold."]}, "run_times": {"this_property": ["Our DFT code, r²SCAN single point (12 atoms, 60 k-points): 10 s on 4 vCPUs (AMD EPYC).", "Our DFT code, HSE06 single point with band energies (12 atoms, 36 k-points, bands at 3 k-points): 34 s on 16 vCPUs (AMD EPYC).", "Our DFT code, r²SCAN single point with band energies (12 atoms, 144 k-points, bands at 4 k-points): 12 s on 4 vCPUs (AMD EPYC).", "Our DFT code, r²SCAN DFPT Γ-point phonons, permittivity and Born charges with their ground state (12 atoms, 60 k-points, further k-points of its own for the field's response): 22 s on 16 vCPUs (AMD EPYC).", "pydefect, finite-size charge corrections, 29 runs: 2 to 3 s each on 4 vCPUs, summing to 64 s.", "Its runs, timed or not, include those on the perfect crystal, and any on an element, but not those behind its hull of competing phases."]}}